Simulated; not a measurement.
{"formula": "C14H17F2NO4", "space_group": "P-1", "property": "orbital make-up of the electronic states", "method": {"name": "r²SCAN+rVV10, with Löwdin's projections of the states", "program": "our DFT code", "known_error": "In our tests on 61 crystals, our DFT code and VASP agreed within 0.05 eV on a centre and 1 point on a share nine times in ten, but another choice of orbitals often changes a share by 10 to 60% of itself, and typically moves a centre by 0.1 eV, or by 0.3 for an early metal's d and 0.7 for a metal's p."}, "notes": ["Our DFT code projects the states on free atoms' orbitals, made orthogonal by Löwdin's method, and our own script averages over energy, so counts and shares are approximate.", "A shell's centre is the mean energy of the middle 80% of its filled states, over all its element's atoms, and its marks are the means around their 10% and 90% points. Its count includes its share of the bonds, so a formally empty shell has one too.", "Energies are from the valence-band top, and states are counted down to −12 eV. A shell may have gaps between its marks, so its centre is a mean and needn't be a level. Weight in a distant band can pull a mark far out, and the centre too.", "The shares of the highest filled and the lowest empty state are means over any states that are degenerate with them. Those within 0.3 eV can differ, since a flatter band nearby can outweigh that state.", "The rest of the states lies in shells that aren't named, such as most elements' outer s, or in no orbital, as between the atoms.", "The remaining notes are on the crystal's structure and ground state.", "In a crystal of molecules, the gap in r²SCAN+rVV10 was typically 35 to 45% narrower than by G₀W₀ in our tests."], "caution": "Some of these results are doubtful; see the notes after them.", "values": {"filled_shells": {"C 2p": {"electrons_per_atom": 2.6, "centre_eV": -5.3, "lower_mark_eV": -9.4, "upper_mark_eV": -2.0}, "H 1s": {"electrons_per_atom": 0.7, "centre_eV": -5.2, "lower_mark_eV": -9.8, "upper_mark_eV": -2.2}, "O 2p": {"electrons_per_atom": 4.4, "centre_eV": -4.24, "lower_mark_eV": -8.3, "upper_mark_eV": -1.5}, "N 2p": {"electrons_per_atom": 3.3, "centre_eV": -5.97, "lower_mark_eV": -10.7, "upper_mark_eV": -0.6}, "F 2p": {"electrons_per_atom": 5.3, "centre_eV": -5.68, "lower_mark_eV": -8.8, "upper_mark_eV": -2.9}}, "shares_within_0.3_eV_of_the_valence_band_top_percent": {"C 2p": 55, "N 2p": 21, "O 2p": 11, "F 2p": 8, "H 1s": 2, "the rest": 2}, "shares_within_0.3_eV_of_the_conduction_band_bottom_percent": {"C 2p": 58, "O 2p": 31, "H 1s": 2, "the rest": 8}, "shares_of_the_highest_filled_state_percent": {"C 2p": 58, "N 2p": 19, "O 2p": 10, "F 2p": 9, "H 1s": 1, "the rest": 2}, "shares_of_the_lowest_empty_state_percent": {"C 2p": 58, "O 2p": 32, "H 1s": 3, "the rest": 7}}, "structure": {"cell": {"a": 7.858, "b": 8.498, "c": 10.286, "alpha": 90.5, "beta": 107.16, "gamma": 103.98}, "sites": [["C", "2i", 0.0055, 0.4065, 0.2582], ["C", "2i", 0.0256, 0.1972, 0.1189], ["C", "2i", 0.0399, 0.3816, 0.61], ["C", "2i", 0.1502, 0.2974, 0.5838], ["C", "2i", 0.2981, 0.0545, 0.7499], ["C", "2i", 0.3041, 0.5502, 0.7847], ["C", "2i", 0.3272, 0.8468, 0.2701], ["C", "2i", 0.3528, 0.3328, 0.6517], ["C", "2i", 0.3587, 0.3042, 0.8986], ["C", "2i", 0.3569, 0.9632, 0.6497], ["C", "2i", 0.3868, 0.7549, 0.1702], ["C", "2i", 0.4038, 0.2356, 0.7788], ["C", "2i", 0.4201, 0.5122, 0.7001], ["C", "2i", 0.437, 0.0246, 0.2981], ["H", "2i", 0.0709, 0.9037, 0.9513], ["H", "2i", 0.1062, 0.6444, 0.4416], ["H", "2i", 0.113, 0.1526, 0.2061], ["H", "2i", 0.1116, 0.277, 0.068], ["H", "2i", 0.1497, 0.043, 0.7134], ["H", "2i", 0.1793, 0.837, 0.2275], ["H", "2i", 0.278, 0.8362, 0.6352], ["H", "2i", 0.3273, 0.0003, 0.8474], ["H", "2i", 0.3052, 0.6285, 0.1492], ["H", "2i", 0.3213, 0.0104, 0.5492], ["H", "2i", 0.3535, 0.675, 0.8294], ["H", "2i", 0.344, 0.7882, 0.3659], ["H", "2i", 0.3613, 0.8103, 0.0729], ["H", "2i", 0.3957, 0.0889, 0.3715], ["H", "2i", 0.4199, 0.3076, 0.5776], ["H", "2i", 0.4069, 0.085, 0.2034], ["H", "2i", 0.4349, 0.4533, 0.2399], ["O", "2i", 0.0877, 0.7176, 0.837], ["O", "2i", 0.1715, 0.4477, 0.3077], ["O", "2i", 0.3213, 0.4516, 0.8998], ["O", "2i", 0.3607, 0.2324, 1], ["N", "2i", 0.1134, 0.5179, 0.7059], ["F", "2i", 0.0777, 0.1713, 0.4862], ["F", "2i", 0.3991, 0.6069, 0.5896]], "relaxed_in": "r²SCAN+rVV10", "starting_structure": "a measured one from the Crystallography Open Database"}, "ground_state": {"method": "r²SCAN+rVV10", "program": "our DFT code", "energy_above_hull_meV_per_atom": 232, "magnetic_order": "none"}, "notes_on_the_results": {"notes": ["What a shell has below the lowest energy that is counted, as in the 2s bands of N, O and F, is left out, so its count can be short. That limit may run through a band here, so the marks and centres of N 2p may depend on it.", "The remaining notes are on the crystal's structure and ground state.", "Its volume ends 9% smaller than in the measured structure from which it began. The calculation leaves out thermal and zero-point expansion."]}, "run_times": {"this_property": ["Our DFT code, r²SCAN+rVV10 single point with density of states (76 atoms, 36 k-points, 336-point k-mesh for the density of states): 2.1 min on 16 vCPUs (AMD EPYC)."]}}